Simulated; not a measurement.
{"formula": "AgZnF4", "space_group": "P2_1/c", "property": "a calculation that gave no result", "of": {"calculation": "magnetocrystalline anisotropy", "settings": {"functional": "r2SCAN", "self-consistent": false}}, "method": {"name": "magnetocrystalline anisotropy, for the crystal as relaxed in r²SCAN", "program": "dft"}, "notes": ["The remaining notes are on the crystal's structure and ground state.", "r²SCAN can choose the wrong magnetic order, or give one to a crystal that really has none."], "caution": "The crystal's structure or ground state is in some doubt; see the notes after the results.", "structure": {"cell": {"a": 5.667, "b": 4.917, "c": 5.791, "beta": 106.8}, "sites": [["Ag", "2a", 0, 0, 0], ["Zn", "2d", 0.5, 0, 0.5], ["F", "4e", 0.1707, 0.1686, 0.4062], ["F", "4e", 0.3639, 0.6986, 0.6757]], "relaxed_in": "r²SCAN", "starting_structure": "a calculated one, made by putting other elements into a structure from the Materials Project or the Crystallography Open Database and relaxing it with the learned potential PET-OMat"}, "ground_state": {"method": "r²SCAN", "program": "dft", "energy_above_hull_meV_per_atom": 29, "magnetic_order": "antiferromagnetic"}, "notes_on_the_results": {"notes": ["The anisotropy is not settled, since second variation couldn't be solved, and self-consistent runs alone aren't made for an order of so low a symmetry. The finest k-mesh has 64 points, with a smearing of 0.05 eV.", "The remaining notes are on the crystal's structure and ground state.", "Started from a learned potential's guess instead, DFT relaxes the crystal into another form, with space group P2_1/c and 12.16 Å³ per atom, which is 3 meV per atom lower.", "Without a U, the gap in r²SCAN of a compound with moments on an open d shell can be several times too narrow."]}, "run_times": {"this_calculation": ["r²SCAN single point with force-theorem magnetic anisotropy, stopped by an error (24 atoms, 64 k-points, spin-polarised): 1.8 min on 16 vCPUs (AMD EPYC).", "r²SCAN single point (24 atoms, 64 k-points, spin-polarised): 24 s on 16 vCPUs (AMD EPYC).", "pymatgen, Ewald sums of magnetic dipoles: 1 s on 4 vCPUs (Intel Xeon).", "Together these used 35 vCPU-minutes."]}}